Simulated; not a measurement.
{"formula": "C18H15NO3", "space_group": "P-1", "property": "band gap", "method": {"name": "HSE06, without phonons or spin–orbit coupling, but for the values that name the coupling", "program": "dft", "known_error": ""}, "notes": ["Coordinates of k are in the reciprocal axes of the conventional cell."], "caution": "The crystal's structure or ground state is in some doubt; see the notes after the results.", "structure": {"cell": {"a": 6.954, "b": 10.618, "c": 10.543, "alpha": 60.77, "beta": 86.33, "gamma": 76.82}, "sites": [["C", "2i", 0.0045, 0.1581, 0.1776], ["C", "2i", 0.0424, 0.686, 0.701], ["C", "2i", 0.0447, 0.1814, 0.298], ["C", "2i", 0.1174, 0.7125, 0.9434], ["C", "2i", 0.1041, 0.2379, 0.5191], ["C", "2i", 0.1337, 0.2671, 0.6404], ["C", "2i", 0.1613, 0.7142, 0.0703], ["C", "2i", 0.1697, 0.0742, 0.4172], ["C", "2i", 0.1885, 0.582, 0.9358], ["C", "2i", 0.2036, 0.1019, 0.5282], ["C", "2i", 0.2676, 0.5885, 0.1868], ["C", "2i", 0.2961, 0.4549, 0.0526], ["C", "2i", 0.3342, 0.4589, 0.1776], ["C", "2i", 0.3439, 0.196, 0.713], ["C", "2i", 0.3405, 0.9897, 0.6532], ["C", "2i", 0.3563, 0.2174, 0.845], ["C", "2i", 0.387, 0.0297, 0.7644], ["C", "2i", 0.4955, 0.2672, 0.6051], ["H", "2i", 0.0284, 0.2184, 0.7223], ["H", "2i", 0.1077, 0.8171, 0.0732], ["H", "2i", 0.0965, 0.3863, 0.602], ["H", "2i", 0.2406, 0.9696, 0.4224], ["H", "2i", 0.2531, 0.1643, 0.9259], ["H", "2i", 0.2992, 0.5895, 0.2855], ["H", "2i", 0.2945, 0.9775, 0.8556], ["H", "2i", 0.3217, 0.3351, 0.8127], ["H", "2i", 0.3513, 0.3555, 0.0437], ["H", "2i", 0.3556, 0.781, 0.3422], ["H", "2i", 0.4182, 0.3594, 0.2678], ["H", "2i", 0.4619, 0.3864, 0.5663], ["H", "2i", 0.4971, 0.2508, 0.5104], ["H", "2i", 0.5056, 0.1681, 0.8967], ["H", "2i", 0.459, 0.0241, 0.1948], ["O", "2i", 0.0699, 0.0393, 0.1787], ["O", "2i", 0.1588, 0.5717, 0.8145], ["O", "2i", 0.4098, 0.8663, 0.6674], ["N", "2i", 0.0186, 0.6585, 0.5939]], "relaxed_in": "r²SCAN+rVV10", "starting_structure": "a measured one from the Crystallography Open Database"}, "values": {"band_gap_eV": 3.36, "gap_type": "direct", "valence_top_at": "zone-boundary point k = (0, 0, 0.5)", "conduction_bottom_at": "zone-boundary point k = (0, 0, 0.5)", "least_direct_gap_eV": 3.36, "band_gap_with_spin_orbit_eV": 3.36}, "ground_state": {"method": "r²SCAN+rVV10", "program": "dft", "energy_above_hull_meV_per_atom": 179, "band_gap_eV": 2.65, "magnetic_order": "none"}, "notes_on_the_results": {"notes": ["Spin–orbit coupling doesn't change the gap in r²SCAN on this structure, and so is taken not to change HSE06's.", "The remaining notes are on the crystal's structure and ground state.", "Its volume ends 7% smaller and its cell's a ends 7% shorter than in the measured structure from which it began. The calculation leaves out thermal and zero-point expansion."]}, "run_times": {"this_property": ["HSE06 single point with band energies (74 atoms, 12 k-points, bands at 4 k-points): 22 s on 32 vCPUs (AMD EPYC).", "r²SCAN single point, 2 runs (74 atoms): 16 s (72 k-points) and 19 s (24 k-points) on 16 vCPUs.", "r²SCAN single point with band energies, 2 runs (74 atoms, 24 k-points): 15 s (bands at 7 k-points) and 34 s (bands at 78 k-points) on 16 vCPUs.", "r²SCAN+SOC single point with band energies (74 atoms, 24 k-points, with a search for the band edges over many further k-points): 22 s on 16 vCPUs (AMD EPYC).", "Together these used 40 vCPU-minutes.", "Of these, the runs added for a study of the band edges with spin–orbit coupling (methods run: r²SCAN, r²SCAN+SOC) used 28 vCPU-minutes.", "A calculation may also rest on runs that weren't added for it."]}}